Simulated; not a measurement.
{"formula": "TiNbMo", "space_group": "P3m1", "property": "electron–phonon coupling and superconductivity", "method": {"name": "Harmonic phonons and their coupling to the electrons by linear response in r²SCAN, without spin–orbit coupling, and then the isotropic Eliashberg equations, with an assumed μ* of 0.13, the conventional value (arXiv:cond-mat/9604124), which we take at the phonons' root mean square energy", "program": "dft", "known_error": "In our tests on 39 superconductors it gave 0.3 to 5.5 times the measured transition temperature, and typically 1.3 times, on 20 its λ was typically 1.5 times the value inferred from experiment, and a few metals that hardly superconduct, or don't, got transitions of up to 12 K."}, "notes": ["The mesh of phonons stands for a supercell 11 Å wide. The electrons' smearing of 0.4 eV, with which the phonons were calculated, can hide a weak charge-density wave. For the sums over the Fermi surface, the phonons and their coupling were interpolated onto a much denser mesh.", "Spin fluctuations are left out, and if they are strong here they would lower the transition, or remove it.", "Our own script gets the gap at 0 K, which is Δ and not 2Δ, from the isotropic transition by Mitrović's fit, the coherence length from that gap, and the penetration depth from λ and the plasma energy, as means over directions for a crystal without defects."], "caution": "Some of these results are doubtful; see the notes after them.", "values": {"electron_phonon_coupling_lambda": 0.78, "lambda_by_the_element_that_moves": {"Ti": 0.24, "Nb": 0.27, "Mo": 0.27}, "three_lowest_branches_share_of_lambda_percent": 46, "most_strongly_coupled_share_of_the_zone_that_gives_half_of_lambda_percent": 35, "superconducting_temperature_K": 6.7, "superconducting_temperature_at_other_mu_star_K": {"0.10": 8.8, "0.16": 5.0}, "superconducting_temperature_anisotropic_K": 7.1, "superconducting_temperature_by_mcmillans_formula_K": 7.2, "superconducting_temperature_by_allen_and_dynes_formula_K": 7.5, "superconducting_gap_meV": 1.1, "gap_spread_percent": 45, "london_penetration_depth_nm": 51, "coherence_length_nm": 42, "sommerfeld_coefficient_with_phonon_enhancement_mJ_per_K2_per_mol_of_formula_units": 15, "states_of_both_spins_at_fermi_level_per_eV_per_atom": 1.16, "plasma_energy_eV": 5.1, "root_mean_square_fermi_speed_1e6_m_per_s": 0.38, "coupling_weighted_logarithmic_mean_phonon_energy_meV": 18, "coupling_weighted_root_mean_square_phonon_energy_meV": 21, "lambda_times_mean_square_phonon_energy_meV2": 330, "phonon_energy_below_which_half_of_lambda_lies_meV": 20, "highest_phonon_energy_meV": 34}, "structure": {"cell": {"a": 4.5, "c": 2.855}, "sites": [["Ti", "1a", 0, 0, 0], ["Nb", "1b", "1/3", "2/3", 0.395], ["Mo", "1c", "2/3", "1/3", 0.6778]], "relaxed_in": "r²SCAN", "starting_structure": "a calculated one from the Alexandria database"}, "ground_state": {"method": "r²SCAN", "program": "dft", "energy_above_hull_meV_per_atom": 18, "magnetic_order": "none"}, "notes_on_the_results": {"notes": ["The anisotropic transition temperature is from equations that let the gap vary over the Fermi surface, and follow the density of states away from the Fermi level. At a quarter of that temperature, the middle 90% of the states at the Fermi level have gaps of 0.82 to 1.30 meV, a spread of 45% of their mean.", "With an eighth of the points on the mesh for the Fermi surface, λ comes out within 1%, and the transition within 0.1 K. The full mesh's density of states is within 3% of the converged one. The phonons' own mesh wasn't refined. At q = (0.5, 0, 0) and q = (0.5, 0, 0.5) in the reciprocal axes of the cell that is given, where a distortion would double the primitive cell, the phonons are merely interpolated, so an instability there could be missed."]}, "run_times": {"this_property": ["r²SCAN single point (3 atoms, 200 k-points): 5 s on 4 vCPUs (Intel Xeon).", "r²SCAN relaxation (3 atoms, 832 k-points, 8 steps): 20 s on 4 vCPUs (Intel Xeon).", "r²SCAN relaxation (3 atoms, 4,608 k-points, 6 steps): 20 s on 16 vCPUs (Intel Xeon).", "r²SCAN DFPT electron–phonon coupling with its ground state, Boltzmann resistivity and Eliashberg equations (3 atoms, 972 k-points, 36-point q-mesh, 18,432-point fine k- and q-mesh): 12 min on 16 vCPUs (Intel Xeon).", "Together these used 3.4 vCPU-hours."]}}